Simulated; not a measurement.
{"formula": "Na3SrEu2Sb2As", "space_group": "Amm2", "property": "magnetic ordering temperature, exchange couplings and magnons", "method": {"name": "r²SCAN+U (U = 5.4 eV on Eu) linear response, with a classical Monte Carlo", "program": "The DFT code and UppASD 6.0.2"}, "notes": ["These values belong to the calculated collinear order, which may well not be the real one, and another order would have others.", "The spins are turned slightly, with all the electrons free to relax, and the energy is mapped on E = −Σ J e·e over pairs of unit vectors, so a positive J favours parallel spins.", "The model leaves out anisotropy, which can hold a collinear order against a small gain.", "The Curie–Weiss temperature is much rougher than an ordering temperature, and can have the wrong sign where couplings compete.", "A coupling's neighbours are the number of such pairs that an atom of its first site has, on average.", "The values leave out spin–orbit coupling.", "The remaining notes are on the crystal's structure and ground state.", "r²SCAN can make the volume of a compound of divalent Eu 5% too small."], "caution": "Some of these results are doubtful; see the notes after them.", "structure": {"cell": {"a": 4.711, "b": 13.92, "c": 7.981}, "sites": [["Na", "2a", 0, 0, 0], ["Na", "4d", 0, 0.1171, 0.352], ["Sr", "2b", 0.5, 0, 0.6402], ["Eu", "4e", 0.5, 0.2005, 0.0361], ["Sb", "4d", 0, 0.1688, 0.7369], ["As", "2b", 0.5, 0, 0.2295]], "relaxed_in": "r²SCAN+rVV10", "starting_structure": "a calculated one from the Open Quantum Materials Database"}, "values": {"curie_temperature_K": null, "mean_field_temperature_K": null, "curie_weiss_temperature_K": -18, "model_keeps_the_order": false, "magnon_bandwidth_meV": null, "mean_spins_with_what_they_induce_μB": {"Eu": 7.0}, "chief_couplings": [{"pair": "Eu–Eu", "distance_Å": 4.22, "neighbours": 2, "J_meV": 0.47}, {"pair": "Eu–Eu", "distance_Å": 4.71, "neighbours": 2, "J_meV": 0.17}, {"pair": "Eu–Eu", "distance_Å": 5.58, "neighbours": 1, "J_meV": -1.17}, {"pair": "Eu–Eu", "distance_Å": 6.33, "neighbours": 4, "J_meV": -1.08}, {"pair": "Eu–Eu", "distance_Å": 8.02, "neighbours": 2, "J_meV": 0.03}, {"pair": "Eu–Eu", "distance_Å": 8.02, "neighbours": 2, "J_meV": -0.03}, {"pair": "Eu–Eu", "distance_Å": 9.42, "neighbours": 2, "J_meV": -0.12}]}, "ground_state": {"method": "r²SCAN+rVV10", "program": "dft", "energy_above_hull_meV_per_atom": 26, "magnetic_order": "ferromagnetic", "kind_of_order_is_decided_in_this_method": false}, "notes_on_the_results": {"notes": ["Europium's couplings are weak, so they can be sensitive to the PAW data, to the U, and to the orbitals on which that acts, which here are orthogonalised pseudo-atomic ones.", "In this calculation it is an insulator.", "All of one atom's couplings add up to: Eu −4.72 meV. The model fades them out between 7 and 14 Å, and each sum is of the faded ones, though the chief couplings are given whole.", "Cooled in UppASD, the model ends in another collinear order, 5.2 meV per spin below this order. In that state the Eu–Eu pairs at 5.58 Å that are parallel in this order have a mean cosine of −1.00, and the Eu–Eu pairs at 6.33 Å that are parallel in this order have a mean cosine of −1.00.", "In a classical Monte Carlo (UppASD) the cooled state orders at 16 K, against 22 K in mean field. Since that state isn't the collinear order that was calculated, neither of its temperatures is given as a value. Couplings from small turns may not hold so far from the calculated order, so they suggest only that turning some spins would lower it.", "The response is on a k-mesh of 90 points, with a smearing of 0.05 eV.", "The remaining notes are on the crystal's structure and ground state.", "The magnetic order is undecided, since the lowest states are too close to rank with confidence.", "r²SCAN puts europium's filled 4f states too high, which often closes a gap, and then makes its magnetic order unreliable. In that functional the crystal's electrons nearly fill whole bands, so the real one may well be a semiconductor.", "r²SCAN+rVV10 can choose the wrong magnetic order in a metal."]}, "run_times": {"this_property": ["r²SCAN+U single point (9 atoms, 60 k-points, spin-polarised, light settings): 10 s on 4 vCPUs (AMD EPYC).", "r²SCAN+U single point with exchange couplings (9 atoms, 90 k-points, spin-polarised): 6.1 min on 16 vCPUs (Intel Xeon).", "UppASD, classical Heisenberg Monte Carlo temperature scan with the model's ground state (2 spins and 88 couplings per cell, supercells of some thousands of spins): 1.9 min on 2 vCPUs (AMD EPYC).", "Together these used 1.7 vCPU-hours."]}}